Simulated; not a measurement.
{"formula": "Zr4Bi3", "space_group": "I-43d", "property": "orbital make-up of the electronic states", "method": {"name": "r²SCAN, with Löwdin's projections of the states", "program": "our DFT code", "known_error": "In our tests on 61 crystals, our DFT code and VASP agreed within 0.05 eV on a centre and 1 point on a share nine times in ten, but another choice of orbitals often changes a share by 10 to 60% of itself, and typically moves a centre by 0.1 eV, or by 0.3 for an early metal's d and 0.7 for a metal's p."}, "notes": ["Our DFT code projects the states on free atoms' orbitals, made orthogonal by Löwdin's method, and our own script averages over energy, so counts and shares are approximate.", "A shell's centre is the mean energy of the middle 80% of its filled states, over all its element's atoms, and its marks are the means around their 10% and 90% points. Its count includes its share of the bonds, so a formally empty shell has one too.", "Energies are from the Fermi level, and states are counted down to −17 eV. A shell may have gaps between its marks, so its centre is a mean and needn't be a level. Weight in a distant band can pull a mark far out, and the centre too.", "Densities of states are of both spins, and are converged to about 5%, except beside narrow peaks and in dips. Those at the Fermi level are averaged over about 0.1 eV, so beside a steep edge they take in its tail.", "The rest of the states lies in shells that aren't named, such as most elements' outer s, or in no orbital, as between the atoms. Most metals' empty p shells aren't projected on, so their neighbours' counts and shares take in part of that weight.", "These states are calculated without spin–orbit coupling, which would split Bi 6p."], "values": {"filled_shells": {"Zr 4d": {"electrons_per_atom": 3.2, "centre_eV": -1.96, "lower_mark_eV": -5.7, "upper_mark_eV": -0.4}, "Bi 6s": {"electrons_per_atom": 1.6, "centre_eV": -11.78, "lower_mark_eV": -12.3, "upper_mark_eV": -10.6}, "Bi 6p": {"electrons_per_atom": 3.6, "centre_eV": -3.5, "lower_mark_eV": -5.1, "upper_mark_eV": -2.0}}, "states_at_the_fermi_level_per_eV_per_atom": 0.75, "mean_states_per_eV_per_atom_in_ranges_from_the_fermi_level": {"−1.5 to 0 eV": 0.67, "−0.3 to 0 eV": 0.53, "0 to 0.3 eV": 0.86, "0 to 1.5 eV": 0.69}, "shares_at_the_fermi_level_percent": {"Zr 4d": 83, "Bi 6p": 8, "Bi 6s": 1, "the rest": 7}, "states_at_the_fermi_level_per_eV_per_atom_of_its_element": {"Zr 4d": 1.09, "Bi 6s": 0.019, "Bi 6p": 0.15}}, "structure": {"cell": {"a": 8.825}, "sites": [["Zr", "16c", 0.0801, 0.0801, 0.0801], ["Bi", "12a", 0.375, 0, 0.25]], "relaxed_in": "r²SCAN", "starting_structure": "a calculated one, made by putting other elements into a structure from the Materials Project or the Crystallography Open Database and relaxing it with the learned potential PET-OMat"}, "ground_state": {"method": "r²SCAN", "program": "our DFT code", "energy_above_hull_meV_per_atom": 46, "magnetic_order": "none"}, "notes_on_the_results": {"notes": ["Within 1.5 eV of the Fermi level the density of states, per eV and atom and averaged over about 0.1 eV, is highest (1.17) at −0.65 eV. It stays above half of that from −1.13 to −0.38 eV. Within 1.5 eV of the Fermi level it is lowest (0.027) at −1.35 eV."]}, "run_times": {"this_property": ["Our DFT code, r²SCAN single point with density of states (14 atoms, 6×6×6 k-mesh, 11×11×11 k-mesh for the density of states): 31 s on 16 vCPUs (AMD EPYC)."]}}